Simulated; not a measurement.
{"formula": "Li3Sc(BO3)2", "space_group": "P2_1/c", "property": "spin–orbit splittings at the band edges", "method": {"name": "r²SCAN with spin–orbit coupling", "program": "dft", "known_error": "In our tests on 11 semiconductors with no atom heavier than tellurium, r²SCAN's split-off energies were typically 5% under the measured ones (in Carrier and Wei, arXiv:cond-mat/0403409), while its gaps are usually too narrow, and its spin splittings have had only one test against measurement (Sakano et al., arXiv:1205.3005)."}, "notes": ["The bands, and so the gap, were made self-consistent with spin–orbit coupling, with no atom moved.", "The crystal has an inversion, which with time reversal keeps every level twofold, so no band's spins are split.", "Coordinates of k are in the reciprocal axes of the conventional cell.", "The remaining notes are on the crystal's structure and ground state.", "The gap in r²SCAN is typically 20 to 30% too narrow, by our tests."], "structure": {"cell": {"a": 4.764, "b": 5.928, "c": 9.383, "beta": 119.84}, "sites": [["Li", "2a", 0, 0, 0], ["Li", "4e", 0.3128, 0.2509, 0.2965], ["Sc", "2c", 0, 0, 0.5], ["B", "4e", 0.3908, 0.6931, 0.3757], ["O", "4e", 0.1224, 0.7357, 0.3898], ["O", "4e", 0.3072, 0.2477, 0.4966], ["O", "4e", 0.3709, 0.5832, 0.2412]], "relaxed_in": "r²SCAN", "starting_structure": "a measured one from the Crystallography Open Database"}, "values": {"r²SCAN_gap_without_the_coupling_eV": 5.28, "r²SCAN_gap_with_the_coupling_eV": 5.28, "valence_top_at": "zone-boundary point k = (0.5, 0, 0)", "conduction_bottom_at": "Γ", "valence_spin_splitting_meV": 0, "valence_spin_splitting_coefficient_α_eV_Å": 0, "conduction_spin_splitting_meV": 0, "conduction_spin_splitting_coefficient_α_eV_Å": 0}, "ground_state": {"method": "r²SCAN", "program": "dft", "energy_above_hull_meV_per_atom": 0, "magnetic_order": "none"}, "notes_on_the_results": {"notes": ["Without the coupling, neither edge is a threefold level that lies clear of the other bands, so no split-off energy is given."]}, "run_times": {"this_property": ["r²SCAN+SOC single point with band energies (24 atoms, 40 k-points, with a search for the band edges over many further k-points): 11 s on 16 vCPUs (AMD EPYC)."]}}